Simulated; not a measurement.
{"formula": "FrMnF4", "space_group": "P4/n", "property": "magnetic ground state among collinear orders", "method": {"name": "r²SCAN+U (U = 1.7 eV on Mn)", "program": "dft", "known_error": "On oxides and halides with a U in our tests, it told rightly whether a magnet has a net moment or is an antiferromagnet in 158 of 184, missed measured ordered moments by 0.3 μB on average, and gave an order to 10 of 11 that really have none."}, "notes": ["The moments are spins alone, and a site's is that within a sphere whose radius is about 0.4 of its atom's shortest bond.", "A label such as F1 counts that element's sites, in the structure's order.", "The values with spin–orbit coupling rest on a further run, with no atom moved and the spins started along c. All the others leave it out.", "Nearly all the compounds of Fr from which the hull is built are copies of like elements' compounds, so a missing competing phase is likelier than usual.", "In our tests on five chlorides and bromides, the gap in r²SCAN with a U was up to 1.5 eV too narrow. We have tested no fluoride, whose gap may be several eV too narrow."], "caution": "Some of these results are doubtful; see the notes after them.", "structure": {"origin_choice": 2, "cell": {"a": 8.054, "c": 6.432}, "sites": [["Fr", "2a", 0.25, 0.75, 0], ["Fr", "2c", 0.25, 0.25, 0.0542], ["Mn", "4e", 0, 0, 0.5], ["F", "8g", 0.002, 0.7315, 0.5396], ["F", "8g", 0.0199, 0.4732, 0.7816]], "relaxed_in": "r²SCAN+U (U = 1.7 eV on Mn)", "starting_structure": "a guess, made by putting other elements into another crystal's structure, with its cell estimated from like compounds, by learned potentials and a fit to DFT's volumes"}, "values": {"magnetic_order": "ferromagnetic", "kind_of_order_is_decided_in_this_method": false, "net_moment_μB_per_formula_unit": 4.0, "magnetisation_T": 0.45, "site_moments_μB": {"Mn": 3.29, "F1": 0.04}, "with_spin_orbit": {"sizes_of_spin_moments_μB": {"Mn": 3.29}, "net_spin_moment_μB_per_formula_unit": 4.0}, "without_it_on_the_same_k_points": {"sizes_of_spin_moments_μB": {"Mn": 3.29}, "net_spin_moment_μB_per_formula_unit": 4.0}, "list_of_orders": [{"order": "parallel spins", "energy_meV_per_magnetic_atom": 0}, {"order": "spins opposed in none of the Mn–Mn pairs at 4.03 Å and all at 6.43 Å", "energy_meV_per_magnetic_atom": 0.1}, {"order": "spins opposed in 1/4 of the Mn–Mn pairs at 4.03 Å and none at 6.43 Å", "energy_meV_per_magnetic_atom": 10.5}, {"order": "spins opposed in 1/4 of the Mn–Mn pairs at 4.03 Å and all at 6.43 Å", "energy_meV_per_magnetic_atom": 10.5}, {"order": "spins opposed in all of the Mn–Mn pairs at 4.03 Å and none at 6.43 Å", "energy_meV_per_magnetic_atom": 41}]}, "ground_state": {"method": "r²SCAN+U", "program": "dft", "energy_above_hull_meV_per_atom": 0}, "notes_on_the_results": {"notes": ["By their coarse meshes of k-points, the list's energies can be several meV off.", "The crystal's relaxation began in space group P2/c with 24 atoms in the primitive cell, and ended within 0.03 Å of the higher symmetry of space group P4/n.", "The magnetic order is undecided, since the lowest states are too close to rank with confidence. One of them has opposed spins and no net moment, and the values are for another. The pairs that F bridges at over 140° are Mn–F–Mn at 4.03 Å (165°).", "This is the lowest state found from 15 collinear starts. The list's distances and energies, per Mn, are from rougher runs with fewer k-points, on the structure relaxed from parallel spins. With the two compared states relaxed and with the full k-points, the best other state lies 0.1 meV per Mn higher. The gap depends on the order: in r²SCAN+U and on the same k-points, another state, with opposed spins and no net moment, has a gap that is 0.11 eV wider. The list leaves out further states, from +20 up.", "The electrons with a U may settle in several states, and this is the lowest that a search found in this cell."]}}